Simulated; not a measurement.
{"material": "amorphous SiO₂/largely crystalline HfO₂ with an oxide layer of 50% Al and 50% Ca", "family": "dipole layers between amorphous silica and largely crystalline hafnia", "design": {"dopant": "Ca", "codopant": "Al", "share": 50}, "added_cations_1e14_per_cm2": {"Al": 3.63, "Ca": 3.63}, "method": "Learned potentials made this structure. NEP89 quenched the two films, and PET-MAD relaxed them, and then, with every mass set to 25 u, melted the middle of the stack at 5000 K, held it at 3200 K for 4.5 ps, cooled it to 1400 K in 9 ps and then to 100 K, and relaxed it. r²SCAN at 500 eV (PAW, Γ point, dipole correction) then relaxed it for up to 12 steps, towards 0.12 eV/Å. Atoms tagged 0 stayed where the potentials put them, and those tagged 2 moved as one body. The undoped stacks' and crystalline oxides' values were calculated beforehand in the DFT code, with the same PAW files. A threshold shift is the vacuum step of a blank, which is the same stack with a layer of HfO₂, less this stack's.", "check_against_measurements": "This method missed its check: for six elements, differences between mean shifts were 0.32 V off, where 0.25 was allowed and predicting no change gives 0.44. That supports a large change's direction, and not its size. The other quantities are unchecked. Measured with Al alone, in other stacks: +40 mV for each 10¹⁴/cm² (Suarez-Segovia et al., IEEE Electron Device Letters), and +0.12 V for 0.56 nm of its oxide (Zheng et al., IEEE Transactions on Electron Devices, 2022). No measured shift was compared for Ca.", "limits": "There is no silicon channel, gate metal or fixed charge, and the layer was put at the interface by hand. The potentials have no explicit long-range electrostatics. PET-MAD's energies favour large dipoles more than r²SCAN's do, so it probably exaggerates differences between layers. The slab's free faces can set its gap. The melt's height is fixed by an assumed volume for each oxide, which the added thickness mostly repeats.", "note": "This is one small glass. Its step scatters from glass to glass by 0.6 to 1.2 V, depending on the layer, so only the mean of many is a prediction. A state's shares are as the DFT code divides it among the atoms, and another division would give other shares.", "zero_of_the_shifts": "The blank only adds HfO₂ to HfO₂, which should shift nothing, yet its vacuum step lies 0.26 ± 0.05 V from that of the stack with no layer, for an unknown cause. So the zero of these shifts is unsure by about that much, and those from the blank were mostly more negative than the measured ones.", "threshold_shift_of_all_cells_V": {"mean": -0.407, "standard_error": 0.08, "cells": 128, "mean_from_the_stack_with_no_layer": -0.143}, "r2SCAN": {"vacuum_step_hafnia_less_silica_eV": 0.07, "slab_gap_eV": 3.575, "highest_filled_state_shares": {"O": 0.94, "Si": 0.06, "Hf": 0.0, "Ca": 0.0, "Al": 0.0}, "lowest_empty_state_shares": {"O": 0.56, "Si": 0.07, "Hf": 0.3, "Ca": 0.06, "Al": 0.01}, "threshold_shift_V": -1.73, "largest_force_left_eV_per_angstrom": 0.069, "dopants": {"Al": {"effective_coordination_number": 4.15, "oxygen_bond_angstrom": 1.785, "share_of_its_oxygens_on_Si": 0.38, "share_of_its_oxygens_on_Hf": 0.62}, "Ca": {"effective_coordination_number": 5.01, "oxygen_bond_angstrom": 2.381, "share_of_its_oxygens_on_Si": 0.54, "share_of_its_oxygens_on_Hf": 0.54}}, "Si_O_Si_bridges": 41, "oxygens_on_one_Si": 14, "O_O_bonds": 0}, "structure_from_the_learned_potentials": {"cell_angstrom": [10.5, 10.5, 28.0], "elements": "O O O O O O Si O O O O Si O Si O O O O O O Si Si O O O Si O O Si Si O O Si O O O Si Si O O O Si O Si O Si O O O O O Si Si Si O O Si Si O Si O Si O Si O O O Si O O O Si O Hf Hf O O Hf O Hf Hf O O Hf O O Hf O O O O O Hf Hf Hf O O O O O O Hf O Hf O O O Hf O Hf O Hf Hf Hf O O Hf O O O O O O Hf O O O O O O O O Hf O O O Hf Hf O O Hf Hf O O Ca O O Ca Al O O Ca O O Al Al O Al O Ca O O", "tags": "011100101001001010101011100101000010110010110100011001110010010011011101122211221122222221111111222122221222111221111121211112221121122121222111111111111111111111", "positions_angstrom": [[5.513, 0.102, 5.417], [9.581, 0.508, 9.592], [8.318, 6.706, 11.95], [6.552, 6.875, 9.949], [1.048, 9.253, 6.181], [4.401, 6.578, 8.306], [4.209, 3.525, 9.509], [0.268, 1.223, 5.376], [7.313, 2.498, 10.857], [9.171, 1.807, 7.362], [7.974, 6.078, 5.248], [4.371, 2.069, 12.085], [6.774, 4.021, 6.226], [9.333, 6.546, 7.99], [8.276, 8.804, 10.087], [2.059, 8.61, 8.494], [0.69, 6.497, 12.557], [5.366, 3.629, 8.308], [9.122, 6.393, 9.574], [2.837, 3.448, 8.868], [5.271, 7.585, 9.196], [8.251, 4.642, 6.027], [4.939, 4.699, 10.582], [7.553, 6.47, 15.184], [4.422, 3.52, 12.846], [6.03, 10.327, 8.431], [4.247, 4.987, 6.263], [6.31, 0.158, 9.972], [10.263, 1.562, 8.515], [2.507, 8.243, 10.054], [8.074, 7.434, 7.435], [4.642, 2.486, 6.009], [9.298, 1.867, 5.742], [9.106, 3.44, 5.305], [0.896, 0.271, 13.837], [2.879, 0.58, 5.916], [6.817, 1.074, 11.223], [1.855, 5.872, 11.553], [4.71, 0.629, 7.891], [7.489, 8.835, 5.321], [5.614, 1.007, 12.373], [4.408, 0.924, 6.301], [1.916, 6.73, 10.194], [1.541, 1.563, 13.143], [7.22, 0.104, 7.378], [4.661, 5.045, 12.168], [5.75, 8.758, 8.194], [9.016, 5.047, 7.416], [2.831, 7.26, 6.36], [9.634, 5.046, 14.195], [2.23, 9.06, 11.398], [1.318, 0.357, 6.297], [1.547, 7.996, 7.087], [0.277, 3.355, 10.964], [9.182, 2.668, 15.586], [1.544, 4.333, 11.226], [7.268, 7.373, 6.002], [4.265, 6.544, 6.684], [0.607, 2.065, 11.906], [5.257, 3.793, 6.695], [1.049, 0.831, 7.834], [8.505, 1.201, 15.983], [5.643, 7.14, 6.041], [7.098, 10.354, 5.766], [4.452, 2.219, 10.504], [4.202, 8.21, 10.245], [0.276, 7.023, 7.37], [9.19, 9.979, 10.747], [6.492, 8.674, 13.361], [10.493, 2.887, 9.427], [8.124, 0.929, 5.104], [8.059, 7.277, 10.49], [1.844, 0.985, 17.242], [0.31, 1.773, 22.465], [0.311, 7.028, 22.463], [5.563, 2.926, 22.887], [1.185, 4.005, 16.552], [3.739, 0.467, 18.092], [9.064, 8.178, 22.888], [9.061, 9.613, 21.36], [0.352, 0.521, 18.741], [9.1, 10.062, 19.179], [2.055, 8.176, 22.89], [7.31, 7.029, 22.468], [7.31, 0.524, 20.879], [3.81, 0.524, 20.877], [2.06, 4.362, 21.367], [5.561, 8.177, 22.896], [9.061, 5.735, 22.837], [3.963, 9.483, 16.818], [4.329, 4.441, 17.171], [9.852, 0.45, 16.612], [5.506, 8.184, 17.459], [0.803, 8.823, 13.294], [7.134, 0.126, 18.701], [8.941, 4.742, 19.325], [7.314, 3.25, 21.072], [3.81, 5.775, 20.882], [0.314, 5.767, 20.884], [7.853, 0.439, 14.754], [0.312, 3.241, 21.074], [3.81, 7.026, 22.468], [5.558, 0.486, 22.834], [2.059, 9.611, 21.358], [4.232, 1.885, 16.687], [0.31, 8.491, 21.065], [2.063, 5.734, 22.838], [5.562, 4.366, 21.362], [10.03, 5.848, 16.993], [3.045, 7.729, 15.676], [2.792, 8.703, 13.963], [5.56, 9.614, 21.364], [9.064, 4.364, 21.366], [0.229, 4.496, 18.443], [6.27, 3.507, 15.357], [0.862, 7.678, 15.382], [3.972, 5.545, 18.713], [5.448, 9.5, 19.108], [2.058, 2.923, 22.895], [7.468, 1.508, 17.204], [3.811, 3.249, 21.077], [5.534, 1.462, 18.781], [2.1, 4.702, 19.178], [5.76, 3.008, 17.442], [5.677, 4.283, 19.297], [9.059, 0.483, 22.832], [3.811, 8.497, 21.079], [0.31, 0.517, 20.88], [6.036, 6.628, 18.549], [7.392, 4.484, 17.432], [7.309, 5.776, 20.884], [3.285, 5.898, 12.296], [0.702, 5.633, 15.36], [9.061, 2.925, 22.892], [5.559, 5.735, 22.836], [3.494, 7.152, 17.694], [7.311, 1.78, 22.461], [0.706, 2.113, 16.119], [7.31, 8.498, 21.077], [2.059, 0.481, 22.83], [3.809, 1.776, 22.463], [7.899, 4.522, 15.566], [2.045, 10.054, 19.218], [5.738, 5.851, 13.011], [9.081, 8.074, 16.168], [9.36, 8.756, 14.007], [10.295, 9.308, 11.606], [4.289, 9.347, 12.494], [7.206, 5.316, 19.031], [9.505, 4.265, 11.422], [5.073, 7.487, 15.462], [7.44, 4.29, 9.808], [2.688, 5.814, 15.128], [3.091, 1.238, 12.635], [7.93, 9.674, 13.568], [9.567, 5.63, 12.544], [1.684, 2.642, 14.356], [6.258, 7.107, 14.178], [8.068, 0.132, 11.884], [3.74, 3.69, 15.197], [7.257, 9.141, 17.244], [0.021, 2.487, 18.298]]}, "structure_after_r2SCAN": {"cell_angstrom": [10.5, 10.5, 28.0], "elements": "O O O O O O Si O O O O Si O Si O O O O O O Si Si O O O Si O O Si Si O O Si O O O Si Si O O O Si O Si O Si O O O O O Si Si Si O O Si Si O Si O Si O Si O O O Si O O O Si O Hf Hf O O Hf O Hf Hf O O Hf O O Hf O O O O O Hf Hf Hf O O O O O O Hf O Hf O O O Hf O Hf O Hf Hf Hf O O Hf O O O O O O Hf O O O O O O O O Hf O O O Hf Hf O O Hf Hf O O Ca O O Ca Al O O Ca O O Al Al O Al O Ca O O", "tags": "011100101001001010101011100101000010110010110100011001110010010011011101122211221122222221111111222122221222111221111121211112221121122121222111111111111111111111", "positions_angstrom": [[5.513, 0.102, 5.417], [9.56, 0.52, 9.585], [8.262, 6.691, 11.907], [6.528, 6.854, 9.92], [1.048, 9.253, 6.181], [4.401, 6.578, 8.306], [4.211, 3.498, 9.491], [0.268, 1.223, 5.376], [7.261, 2.509, 10.917], [9.171, 1.807, 7.362], [7.974, 6.078, 5.248], [4.285, 2.007, 12.02], [6.774, 4.021, 6.226], [9.333, 6.546, 7.99], [8.206, 8.813, 10.025], [2.059, 8.61, 8.494], [0.627, 6.467, 12.497], [5.366, 3.629, 8.308], [9.123, 6.419, 9.57], [2.837, 3.448, 8.868], [5.254, 7.593, 9.197], [8.251, 4.642, 6.027], [4.923, 4.659, 10.548], [7.415, 6.379, 15.109], [4.281, 3.468, 12.748], [6.03, 10.327, 8.431], [4.247, 4.987, 6.263], [6.302, 0.181, 9.957], [10.263, 1.562, 8.515], [2.482, 8.238, 10.048], [8.074, 7.434, 7.435], [4.642, 2.486, 6.009], [9.298, 1.867, 5.742], [9.106, 3.44, 5.305], [0.761, 0.253, 13.755], [2.879, 0.58, 5.916], [6.772, 1.071, 11.234], [1.819, 5.858, 11.525], [4.71, 0.629, 7.891], [7.489, 8.835, 5.321], [5.534, 0.971, 12.343], [4.408, 0.924, 6.301], [1.897, 6.719, 10.17], [1.432, 1.518, 13.036], [7.22, 0.104, 7.378], [4.604, 4.982, 12.12], [5.75, 8.758, 8.194], [9.016, 5.047, 7.416], [2.831, 7.26, 6.36], [9.486, 4.991, 14.101], [2.168, 9.079, 11.352], [1.318, 0.357, 6.297], [1.547, 7.996, 7.087], [0.241, 3.355, 10.905], [8.964, 2.558, 15.382], [1.511, 4.313, 11.213], [7.268, 7.373, 6.002], [4.265, 6.544, 6.684], [0.53, 2.016, 11.781], [5.257, 3.793, 6.695], [1.049, 0.831, 7.834], [8.29, 1.101, 15.795], [5.643, 7.14, 6.041], [7.098, 10.354, 5.766], [4.429, 2.166, 10.446], [4.179, 8.205, 10.244], [0.276, 7.023, 7.37], [9.134, 9.968, 10.71], [6.382, 8.569, 13.214], [10.487, 2.916, 9.362], [8.124, 0.929, 5.104], [8.026, 7.288, 10.457], [1.643, 0.828, 17.023], [0.114, 1.531, 22.218], [0.114, 6.786, 22.216], [5.367, 2.684, 22.64], [0.916, 3.89, 16.388], [3.515, 0.305, 17.9], [8.868, 7.936, 22.641], [8.865, 9.371, 21.113], [0.143, 0.342, 18.512], [8.908, 9.836, 18.916], [1.859, 7.934, 22.643], [7.114, 6.788, 22.222], [7.114, 0.282, 20.632], [3.613, 0.282, 20.63], [1.864, 4.12, 21.12], [5.364, 7.936, 22.649], [8.864, 5.494, 22.59], [3.786, 9.332, 16.642], [4.16, 4.293, 16.952], [9.628, 0.317, 16.385], [5.337, 8.003, 17.279], [0.677, 8.778, 13.278], [6.933, -0.045, 18.486], [8.724, 4.49, 19.083], [7.118, 3.008, 20.825], [3.614, 5.533, 20.635], [0.117, 5.525, 20.637], [7.585, 0.381, 14.575], [0.116, 2.999, 20.828], [3.614, 6.784, 22.221], [5.361, 0.244, 22.587], [1.863, 9.369, 21.111], [4.004, 1.737, 16.476], [0.114, 8.249, 20.818], [1.867, 5.492, 22.591], [5.366, 4.125, 21.116], [10.022, 5.907, 17.001], [2.864, 7.644, 15.563], [2.65, 8.678, 13.881], [5.364, 9.372, 21.117], [8.868, 4.122, 21.119], [0.059, 4.367, 18.289], [6.033, 3.33, 15.106], [0.722, 7.65, 15.264], [3.796, 5.364, 18.5], [5.279, 9.298, 18.907], [1.862, 2.681, 22.648], [7.283, 1.384, 17.036], [3.614, 3.007, 20.83], [5.314, 1.272, 18.561], [1.954, 4.471, 18.957], [5.551, 2.812, 17.218], [5.5, 4.067, 19.048], [8.863, 0.241, 22.585], [3.615, 8.256, 20.832], [0.114, 0.275, 20.633], [5.883, 6.43, 18.322], [7.209, 4.309, 17.167], [7.113, 5.534, 20.637], [3.265, 5.893, 12.244], [0.524, 5.578, 15.299], [8.864, 2.684, 22.645], [5.362, 5.494, 22.589], [3.348, 7.007, 17.535], [7.114, 1.538, 22.214], [0.494, 1.984, 15.944], [7.113, 8.256, 20.83], [1.863, 0.239, 22.584], [3.613, 1.534, 22.216], [7.641, 4.363, 15.308], [1.831, 9.84, 18.962], [5.742, 5.709, 12.942], [8.961, 8.006, 16.154], [9.225, 8.71, 13.957], [10.21, 9.224, 11.545], [4.194, 9.328, 12.503], [7.022, 5.099, 18.79], [9.463, 4.261, 11.341], [4.892, 7.374, 15.261], [7.398, 4.306, 9.872], [2.483, 5.719, 15.014], [2.988, 1.187, 12.545], [7.794, 9.575, 13.478], [9.51, 5.613, 12.478], [1.526, 2.619, 14.217], [6.16, 7.026, 14.076], [8.016, 0.103, 11.846], [3.521, 3.59, 15.033], [7.045, 9.013, 17.004], [-0.164, 2.313, 18.077]]}, "run_times": ["melt and quench of 2 cells with the learned potential PET-MAD, 64 runs (162 atoms): 1,917 to 4,628 s each on 4 vCPUs (AMD EPYC, Intel Xeon).", "r²SCAN relaxation, 128 runs (162 atoms): 103 to 1,247 s each on 16 vCPUs (AMD EPYC, Intel Xeon).", "HSE06 single point, 4 runs (162 atoms): 404 to 486 s each on 16 vCPUs (AMD EPYC)."]}